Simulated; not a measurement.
{"formula": "LaHfGe", "space_group": "I4/mmm", "property": "optical response and colour of a metal", "method": {"name": "r²SCAN", "program": "dft", "known_error": "In our tests on 21 metals, its reflectance near 633 nm missed the measured one by 4 percentage points in the median, but by 19 to 28 in copper, TiN and AuAl₂, and in an earlier test by 38 in VN."}, "notes": ["The spectrum is that of independent particles, without local fields or spin–orbit coupling. The free electrons' damping isn't calculated, but taken as 0.1 eV. The transitions between bands are smeared by 0.1 eV, and their lifetimes, which would smooth peaks and dips, are left out.", "A reflectance is a flat surface's at normal incidence, and the colour is that of its mirror reflection in daylight. They and ε are means over polarisations. The film is free-standing and has that mean ε, and the sunlight is AM1.5G. The sphere is far smaller than the wavelength, and a value for a range is a mean over photon energy.", "These are the figures of the magnetic order that is given, and can change much with that order. The plasma energy and colour can be far off if the moments are false. r²SCAN misplaces the f levels of La, so the transitions from or to them are unreliable.", "The lowest plasmon is taken as the first energy at which ε₁ rises through zero with an ε₂ under 2, or under 5 if that zero is sharp. The strongest peak of energy loss can lie far higher. Over 8 eV ε₁ often grazes zero, so the plasmon can be many eV wide, and another zero could have counted. Its energy hasn't been tested against measurement.", "The remaining notes are on the crystal's structure and ground state.", "r²SCAN can give a metal moments that are too large, or that the real one lacks, and can choose the wrong order."], "structure": {"cell": {"a": 4.277, "c": 16.809}, "sites": [["La", "4e", 0, 0, 0.1763], ["Hf", "4c", 0, 0.5, 0], ["Ge", "4e", 0, 0, 0.3845]], "relaxed_in": "r²SCAN", "starting_structure": "a calculated one from the Alexandria database"}, "values": {"unscreened_plasma_energy_of_free_electrons_eV": 2.9, "least_unscreened_plasma_energy_over_polarisations_eV": 1.74, "polarisation_of_plasmon_and_onset": "across c", "lowest_plasmon_eV": 14.21, "interband_onset_eV": null, "reflectance_percent": {"450 nm": 43, "550 nm": 47, "633 nm": 47, "650 nm": 47}, "permittivity_at_633_nm": {"ε1": 4.5, "ε2": 17}, "interband_ε2": {"0.5 eV": 27, "0.75 eV": 19, "1 eV": 16, "1.25 eV": 19, "1.5 eV": 20, "2 eV": 16, "3 eV": 13, "5 eV": 9.4}, "colour_CIELAB": {"L*": 73, "a*": 1, "b*": 4, "C*": 4}, "sunlight_absorbed_by_an_opaque_piece_percent": 52, "daylight_through_a_10_nm_film_percent": 29, "width_of_hyperbolic_range_eV": 0.0, "absorption_of_a_small_sphere_in_water_um2_per_um3": {"400 to 700 nm": 15, "700 to 1350 nm": 5.4}, "mean_interband_ε2_from_800_to_2500_nm": 19}, "ground_state": {"method": "r²SCAN", "program": "dft", "energy_above_hull_meV_per_atom": 64, "magnetic_order": "ferromagnetic"}, "notes_on_the_results": {"notes": ["The free electrons' plasma energy is 2.90 eV (3.3 across c and 1.7 along c). The plasmon is given for light polarised across c, where the crystal conducts best. That polarisation's ε₁ first rises through zero at 0.87 eV, but with an ε₂ of 17 that is too damped to count as a plasmon. The lowest zero that is sharp, or has little loss, is the plasmon at 14.21 eV.", "Up to 8 eV, the mean ε₂ of the transitions between bands has a local peak of 21 at 1.5 eV. For light polarised across c, the ε₂ of the transitions between bands is already over 1 at 0.3 eV, the lowest energy that is looked at, so no onset is given. A clear window, in which it stays under 1 just above the plasmon, is looked for only where the plasmon lies under 5 eV.", "At 633 nm, depending on the polarisation, it reflects 46% across c and 48% along c, a contrast of 2 points.", "The absorption of a small sphere of it in water has no strong, clear peak between 0.5 and 5 eV, but rises to 49 μm² per μm³ by 5 eV. The sphere's plasmon needs ε₁ near −3.5 and a small ε₂.", "From 0.3 eV, the lowest energy that is looked at, to 0.86 eV, ε₁ is negative for one polarisation and positive for another, and that is the widest of several such stretches. But to count as hyperbolic it has to be larger in size than ε₂ in both, and no such range is 0.05 eV wide. Within that stretch it comes nearest at 0.57 eV, where ε is −16 + 30i across c and 13 + 25i along c."]}, "run_times": {"this_property": ["r²SCAN single point with independent-particle optics (6 atoms, 576 k-points, 131 bands, k·p interpolation between the k-points, spin-polarised): 4.3 min on 4 vCPUs (Intel Xeon)."]}}